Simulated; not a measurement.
{"formula": "Ca4MgAu5", "space_group": "P4/mmm", "property": "Mössbauer parameters", "of": {"nucleus": "197Au"}, "method": {"name": "r²SCAN", "program": "dft", "known_error": "Those of linear gold(I) were 11 to 38% too small, and those of square-planar gold(III) up to 1.9 mm/s off, most of all where the measured one is near zero."}, "notes": ["Spin–orbit coupling is left out, which can move the gradients at and beside Au. In our tests it moved some heavy elements' by next to nothing, and Bi's in Bi₂Se₃ by over half.", "The line was fitted to shifts from −1.47 to +2.45 mm/s, so one outside that range may be further off."], "caution": "Some of these results are doubtful; see the notes after them.", "structure": {"cell": {"a": 3.535, "c": 17.823}, "sites": [["Ca", "2g", 0, 0, 0.1887], ["Ca", "2g", 0, 0, 0.3964], ["Mg", "1a", 0, 0, 0], ["Au", "1d", 0.5, 0.5, 0.5], ["Au", "2h", 0.5, 0.5, 0.0824], ["Au", "2h", 0.5, 0.5, 0.2931]], "relaxed_in": "r²SCAN", "starting_structure": "a calculated one from the Alexandria database"}, "values": {"sites": {"Au1": {"isomer_shift_mm_per_s": null, "quadrupole_splitting_mm_per_s": 0.19, "Vzz_1e21_V_per_m2": 1.8, "asymmetry": 0, "Vzz_axis": "along c"}, "Au2": {"isomer_shift_mm_per_s": null, "quadrupole_splitting_mm_per_s": -0.85, "Vzz_1e21_V_per_m2": -8.05, "asymmetry": 0, "Vzz_axis": "along c (towards a neighbouring Au)"}, "Au3": {"isomer_shift_mm_per_s": null, "quadrupole_splitting_mm_per_s": 0.11}}}, "ground_state": {"method": "r²SCAN", "program": "dft", "energy_above_hull_meV_per_atom": 40, "magnetic_order": "none"}, "notes_on_the_results": {"notes": ["The parameters are for atoms at rest. Velocities are for the γ ray of 77.3 keV. The splitting has the sign of eQVzz, for the ground level's tabulated quadrupole moment Q of +547 mb (Stone, IAEA, INDC(NDS)-0833, 2021). A site's number counts its element's sites in the structure's order.", "At Au1 the isomer shift comes out as +6.63 mm/s.", "At Au1, a coarser mesh of k-points changes the quadrupole splitting by 0.02 mm/s.", "At Au2 the isomer shift comes out as +5.44 mm/s.", "At Au2, a coarser mesh of k-points changes the quadrupole splitting by 0.09 mm/s.", "At Au3 the isomer shift comes out as +6.62 mm/s.", "At Au3, a coarser mesh of k-points changes the quadrupole splitting by 0.04 mm/s.", "So its gradient, in 10²¹ V/m², isn't given as a value: Vzz = +1.00 along c and η = 0.", "By Löwdin's projections in the DFT code, Au1's d orbitals hold 9.71 electrons, and dxy + dx²−y² − (dxz + dyz)/2 − dz² is 0.00, with z along the axis of Vzz; Au2's d orbitals hold 9.77 electrons, and dxy + dx²−y² − (dxz + dyz)/2 − dz² is +0.01, with z along the axis of Vzz; Au3's d orbitals hold 9.71 electrons, and dxy + dx²−y² − (dxz + dyz)/2 − dz² is 0.00, with z along the axis of Vzz. These counts move charge from anions to cations, so they compare only between sites with like neighbours, and to about 0.03 electron. A positive imbalance makes Vzz more positive, but uneven p orbitals, which aren't counted, often outweigh it.", "The isomer shift is against a source in Pt, from the density at the nucleus by a straight line that is fitted to the measured shifts of 12 sites. It misses those by nearly a fifth of their range, so the shift isn't given as a value."]}, "run_times": {"this_property": ["r²SCAN single point with electric field gradients (10 atoms, 1,734 k-points): 2.0 min on 4 vCPUs (Intel Xeon).", "r²SCAN single point with electric field gradients on a coarser k-mesh as a check (10 atoms, 900 k-points): 82 s on 4 vCPUs (Intel Xeon).", "r²SCAN single point (10 atoms, 392 k-points): 32 s on 4 vCPUs (AMD EPYC).", "Together these used 16 vCPU-minutes."]}}